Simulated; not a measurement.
{"formula": "LiAg5F8", "space_group": "C2", "property": "a calculation that gave no result", "of": {"calculation": "magnetocrystalline anisotropy", "settings": {"functional": "r2SCAN", "self-consistent": false}}, "method": {"name": "magnetocrystalline anisotropy, for the crystal as relaxed in r²SCAN", "program": "dft"}, "notes": ["The remaining notes are on the crystal's structure and ground state.", "r²SCAN can choose the wrong magnetic order, or give one to a crystal that really has none."], "caution": "The crystal's structure or ground state is in some doubt; see the notes after the results.", "structure": {"cell": {"a": 9.539, "b": 6.957, "c": 6.952, "beta": 126.56}, "sites": [["Li", "2a", 0, 0, 0], ["Ag", "2b", 0, 0.8988, 0.5], ["Ag", "4c", 0.1684, 0.5063, 0.9445], ["Ag", "4c", 0.214, 0.2442, 0.5304], ["F", "4c", 0.0439, 0.8172, 0.8395], ["F", "4c", 0.0933, 0.2065, 0.7848], ["F", "4c", 0.1528, 0.4643, 0.2327], ["F", "4c", 0.2494, 0.0509, 0.2759]], "relaxed_in": "r²SCAN", "starting_structure": "a calculated one from the Alexandria database"}, "ground_state": {"method": "r²SCAN", "program": "dft", "energy_above_hull_meV_per_atom": 33, "magnetic_order": "antiferromagnetic", "kind_of_order_is_decided_in_this_method": false}, "notes_on_the_results": {"notes": ["The anisotropy is not settled, since second variation couldn't be solved, and self-consistent runs alone aren't made for an order of so low a symmetry. The finest k-mesh has 80 points, with a smearing of 0.05 eV.", "The remaining notes are on the crystal's structure and ground state.", "The crystal's relaxation began in space group I-4 with 14 atoms in the primitive cell, and didn't keep that symmetry.", "Against the structure on which the magnetic orders were first compared, the lowest one's relaxation strains the crystal by up to 10.9% and shifts atoms by up to 0.86 Å.", "Without a U, the gap in r²SCAN of a compound with moments on an open d shell can be several times too narrow."]}, "run_times": {"this_calculation": ["r²SCAN single point with force-theorem magnetic anisotropy, stopped by an error (14 atoms, 80 k-points, spin-polarised): 1.8 min on 16 vCPUs (Intel Xeon).", "r²SCAN single point (14 atoms, 80 k-points, spin-polarised): 20 s on 16 vCPUs (AMD EPYC).", "pymatgen, Ewald sums of magnetic dipoles: 1 s on 4 vCPUs (AMD EPYC).", "Together these used 34 vCPU-minutes."]}}